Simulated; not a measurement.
{"material": "amorphous Si₇₄B₂₆ oxide", "nominal_atomic_percent": {"B": 9.06, "O": 65.16, "Si": 25.78}, "how_its_cells_were_made": "The learned potential PET-MAD-S 1.6 cooled 6 melts of about 100 atoms (starting temperature 4500 K) at 120 K/ps, with its pressure corrected to DFT's, to 45% of their starting temperature, and then to 300 K in a few ps. VASP, in r²SCAN+rVV10 without spin, then relaxed each glass's atoms and volume at 0 K. Springs kept the hot anions from pairing. So fast a quench leaves more disorder than a real glass has, and the composition may really crystallise or unmix.", "cell": "Number 1 of 6. One cell's values scatter about the glass's.", "atoms_in_the_cell": {"B": 10, "O": 67, "Si": 26}, "structure": {"method": "A learned potential's quench, last relaxed in r²SCAN+rVV10 by our DFT code.", "cubic_cell_side_angstrom": 11.359, "positions_angstrom": {"B": [[8.07, 11.31, 3.78], [0.36, 1.22, 7.48], [10.63, 11.04, 3.39], [0.72, 2.68, 0.9], [9.96, 8.78, 5.42], [6.07, 9.48, 3.82], [5.95, 8.87, 8.31], [10.4, 4.53, 9.54], [7.69, 0.24, 10.47], [0.77, 5.65, 5.16]], "O": [[0.32, 6.28, 6.3], [6.13, 6.18, 5.05], [9.81, 7.92, 4.37], [2.39, 0.59, 10.54], [11.26, 0.03, 4.55], [2.97, 2.42, 5.59], [4.21, 4.5, 1.14], [4.37, 4.52, 5.56], [2.72, 9.85, 2.52], [7.09, 3.03, 9.41], [5.16, 8.05, 9.06], [0.87, 0.07, 6.95], [6.47, 8.22, 3.48], [0.71, 1.55, 8.76], [9.78, 4.55, 6.62], [7.27, 11.3, 9.2], [4.76, 0.47, 9.72], [11.2, 9.19, 5.88], [2.7, 4.18, 7.62], [7.98, 1.26, 4.19], [8.85, 4.54, 1.83], [9.41, 7.12, 7.46], [6.95, 10.53, 3.78], [6.77, 2.95, 2.59], [0.22, 5.94, 3.95], [6.99, 1.15, 11.22], [2.44, 6.34, 0.99], [6.75, 3.98, 0.35], [6.29, 4.25, 7.27], [0.27, 1.8, 11.32], [5.49, 10.1, 7.87], [5.42, 1.73, 4.62], [11.33, 10.8, 10.13], [4.76, 9.69, 4.21], [3.73, 2.97, 3.09], [9.95, 3.38, 8.95], [2.01, 2.97, 1.12], [10.27, 4.74, 10.87], [4.42, 5.43, 9.23], [5.9, 1.51, 7.58], [9.52, 9.53, 8.68], [8.83, 11.01, 10.89], [7.0, 3.73, 4.95], [1.78, 4.74, 5.2], [8.85, 9.21, 6.11], [7.2, 8.42, 8.02], [9.28, 10.86, 3.31], [2.81, 7.33, 9.94], [11.12, 3.36, 1.59], [0.07, 10.74, 2.31], [9.92, 8.7, 11.1], [4.87, 6.82, 0.11], [2.01, 4.85, 10.13], [2.23, 10.04, 5.17], [0.35, 6.82, 10.84], [10.48, 7.2, 1.85], [10.94, 5.51, 8.75], [4.42, 6.64, 2.8], [3.64, 2.84, 9.63], [10.87, 2.05, 6.8], [0.96, 8.88, 0.79], [0.8, 8.44, 3.38], [8.29, 2.44, 7.15], [6.72, 5.69, 2.52], [8.95, 2.63, 0.07], [4.26, 1.89, 0.61], [3.29, 0.55, 3.8]], "Si": [[2.93, 3.98, 6.04], [3.57, 3.07, 1.5], [6.81, 2.37, 4.1], [8.74, 8.6, 7.61], [10.44, 5.9, 7.26], [11.07, 7.88, 0.49], [1.87, 6.33, 10.81], [4.39, 6.93, 9.9], [1.17, 9.53, 2.24], [10.98, 7.33, 3.39], [5.92, 6.69, 3.5], [0.74, 10.51, 5.63], [0.83, 0.8, 10.18], [9.81, 3.81, 0.76], [6.87, 2.82, 7.83], [9.9, 10.02, 10.17], [3.76, 1.46, 10.48], [5.96, 4.7, 5.73], [3.85, 1.93, 4.31], [3.29, 10.32, 3.97], [9.75, 3.1, 7.35], [4.02, 6.1, 1.31], [7.25, 4.33, 1.87], [7.4, 2.7, 10.95], [5.81, 0.19, 8.54], [3.21, 4.32, 9.15]]}}, "density": {"method": "The volume that VASP's r²SCAN+rVV10 gave after the learned potential's quench.", "known_error": "It was 4% from the measured density (root mean square) in 45 oxide glasses and dense films.", "g_per_cm3": 2.16}, "thermal_conductivity": {"method": "Calculated by the harmonic theory of Allen and Feldman, in r²SCAN+rVV10 without spin, by our plane-wave PAW DFT code. That relaxed the cell's atoms again at its volume, to 0.003 eV/Å, and found its force constants by perturbation theory, at 500 eV and Γ. They were interpolated to 4×4×4 wavevectors, with the long-ranged forces of the Born charges. A mode's diffusivity sums its couplings to the others by the heat flux, and we gave that sum's delta function a Gaussian's standard deviation of 1.6 meV, which is four spacings of the lower half of the modes. The modes have Bose–Einstein statistics, and the structure is frozen at every temperature. Anharmonicity, the long free paths of sound waves, any electrons' heat and a film's interfaces are left out.", "known_error": "It usually reads low, and it failed its check on films. For about 55 bulk oxide glasses at room temperature, it gave a median 0.8 of the measured value, and 0.65 to 1.1 for eight in ten. About a quarter of those were measured as diffusivities, which we multiplied by our own heat capacities. For 19 oxide and nitride films the median was 0.8 too, but that range was 0.5 to 1.6, and it predicted the changes between one laboratory's films no better than assuming none. In–Zn and In–Ga–Zn oxides read 0.45 to 0.75, and no oxide of Hf or Zr could be checked. Other temperatures are nearly unchecked, and the cold values can be much lower still, as Si₃N₄'s was at 100 K.", "at_300_k_w_per_m_k": 0.761, "along_x_y_and_z_at_300_k_w_per_m_k": [0.793, 0.752, 0.738], "by_temperature_w_per_m_k": {"100 K": 0.386, "150 K": 0.526, "200 K": 0.626, "250 K": 0.702, "300 K": 0.761, "400 K": 0.847, "500 K": 0.905, "600 K": 0.944}}, "dielectric_response": {"method": "Perturbation theory in r²SCAN+rVV10 by our DFT code, on a shifted 2×2×2 mesh, with the ions' part from the harmonic modes at Γ. One soft mode can dominate that part in a cell.", "known_error": "These weren't themselves checked against measurements. In 356 oxide cells both constants were a median 2% above those of a method in VASP, whose static constant erred by about 25% against measured oxides. That one was 1.6 to 1.8 times too high for five of nine films with much La or Zr, and only 0.4 to 0.6 of the four highest measured constants, those of Nb₂O₅, SrTa₂O₆, LaLuO₃ and a bismuth borate.", "electronic_dielectric_constant": 2.15, "static_dielectric_constant": 3.69, "mean_born_charges_e": {"B": 2.28, "O": -1.58, "Si": 3.19}}, "run_times": ["r²SCAN+rVV10 relaxation, perturbation theory with a field and Allen–Feldman sums in our DFT code (103 atoms): 415 s on 16 vCPUs (AMD EPYC)."]}